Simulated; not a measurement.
{"formula": "Mn2FeSe4", "space_group": "C2/m", "property": "Bader charges", "method": {"name": "r²SCAN, with Bader's analysis of the density", "program": "our DFT code", "known_error": "In our tests on over 100 crystals, our DFT code's and VASP's mean charges of an element differed by 0.01 e in the median, and by about 0.3 e at most, in perchlorates, where our DFT code's match a calculation with all the electrons."}, "notes": ["Sites are numbered by element in the order of the structure's list, and are given only where an element's atoms differ by 0.05 e or more.", "A Bader charge is not an oxidation state: in a salt it's usually smaller, and in an alloy it also counts how the atoms share the space.", "Our own script averages the atoms' charges, and gives any maximum of the density on a bond between two like atoms of a non-metal or metalloid to those atoms.", "Electrons between the atoms, as in an electride, count as an atom's unless the density has a maximum there.", "The remaining notes are on the crystal's structure and ground state.", "Without a U, r²SCAN can turn an insulating sulfide or selenide with moments into a metal, as r²SCAN did GaV₄S₈ in our tests, though most such metals had no gap in HSE06 either.", "r²SCAN can give a metal moments that are too large, or that the real one lacks, and can choose the wrong order."], "caution": "The crystal's structure or ground state is in some doubt; see the notes after the results.", "structure": {"cell": {"a": 13.262, "b": 3.683, "c": 6.431, "beta": 117.51}, "sites": [["Mn", "4i", 0.2625, 0, 0.2831], ["Fe", "2a", 0, 0, 0], ["Se", "4i", 0.1161, 0, 0.4424], ["Se", "4i", 0.3684, 0, 0.0273]], "relaxed_in": "r²SCAN", "starting_structure": "a calculated one from the Alexandria database"}, "values": {"mean_charges_e": {"Mn": 1.16, "Fe": 1.07, "Se": -0.85}, "charges_of_unlike_sites_e": {"Se1": -0.81, "Se2": -0.89}, "mean_basin_volumes_Å3": {"Mn": 11.3, "Fe": 11.1, "Se": 26.4}}, "ground_state": {"method": "r²SCAN", "program": "our DFT code", "energy_above_hull_meV_per_atom": 36, "magnetic_order": "ferrimagnetic"}, "notes_on_the_results": {"notes": ["The remaining notes are on the crystal's structure and ground state.", "The crystal lies 36 meV per atom above another structure of this formula, one from our own calculations in space group Fd-3m."]}, "run_times": {"this_property": ["Our DFT code, r²SCAN single point with Bader charges (7 atoms, 648 k-points, spin-polarised): 62 s on 16 vCPUs (Intel Xeon)."]}}